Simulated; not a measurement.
{"formula": "HfTiO4", "space_group": "P-1", "property": "Seebeck coefficient against doping and temperature", "of": {"carriers": "electrons"}, "method": {"name": "Boltzmann equation at a constant relaxation time, on r²SCAN's bands with spin–orbit coupling", "program": "The DFT code and BoltzTraP2 26.3.1"}, "notes": ["BoltzTraP2 interpolated the bands from 424 k-points that symmetry leaves distinct, and misses further points near the edges by about 2 meV.", "Each mass is that of one parabolic band with as many electrons and the same conductivity or Seebeck coefficient.", "The values without an axis are for grains of all orientations side by side. In so low a symmetry the axes are the conductivity's principal ones, which are found anew at each doping and temperature.", "While one sign of carrier conducts, the coefficient depends on how the relaxation time changes with energy, and not on its length. The second set of values has scattering in proportion to the density of states, which in doped crystals missed measurements by more, nearly always falling short, and sometimes had the wrong sign.", "Doping only moves the Fermi level in the static crystal's bands, which is crude at 10²¹ per cm³. Phonon drag and polarons are left out, and whether the crystal can be so doped or so heated isn't calculated.", "The remaining notes are on the crystal's structure and ground state.", "In a wide-gap oxide of Ti, V, Nb, Ta, Mo or W, the gap in r²SCAN is typically 0 to 15% below the measured edge of absorption, by our tests."], "caution": "Some of these results are doubtful; see the notes after them.", "structure": {"cell": {"a": 4.88, "b": 5.021, "c": 5.354, "alpha": 94.65, "beta": 92.22, "gamma": 94.22}, "sites": [["Hf", "2i", 0.0248, 0.2801, 0.2184], ["Ti", "2i", 0.473, 0.2427, 0.6911], ["O", "2i", 0.218, 0.0831, 0.8826], ["O", "2i", 0.2474, 0.5915, 0.0779], ["O", "2i", 0.2557, 0.524, 0.5628], ["O", "2i", 0.291, 0.0434, 0.3849]], "relaxed_in": "r²SCAN", "starting_structure": "an ordered model of a disordered alloy, made by putting other elements into a structure from the Materials Project or the Crystallography Open Database and relaxing it with the learned potential PET-OMat"}, "values": {"net_doping_per_cm3": [1e+18, 1e+19, 1e+20, 1e+21], "seebeck_coefficient_microvolt_per_K": {"300 K": [-778, -579, -382, -192], "600 K": [-846, -647, -449, -252], "900 K": [-880, -681, -483, -285]}, "seebeck_coefficient_with_scattering_by_density_of_states_microvolt_per_K": {"300 K": [-707, -509, -313, -134], "600 K": [-823, -624, -427, -237], "900 K": [-875, -677, -479, -284]}, "seebeck_coefficient_by_axis_microvolt_per_K": {"best conducting": {"300 K": [-769, -570, -373, -183], "600 K": [-844, -646, -448, -251], "900 K": [-885, -686, -488, -291]}, "second": {"300 K": [-782, -584, -386, -198], "600 K": [-845, -646, -448, -250], "900 K": [-873, -675, -476, -278]}, "third": {"300 K": [-792, -594, -396, -205], "600 K": [-850, -652, -454, -254], "900 K": [-880, -682, -483, -284]}}, "conductivity_over_relaxation_time_1e18_per_ohm_m_s": {"300 K": [0.0042, 0.042, 0.42, 3.8], "600 K": [0.0027, 0.027, 0.27, 2.6], "900 K": [0.0021, 0.021, 0.21, 2.0]}, "conductivity_over_relaxation_time_by_axis_1e18_per_ohm_m_s": {"best conducting": {"300 K": [0.0058, 0.058, 0.57, 5.1], "600 K": [0.0036, 0.036, 0.35, 3.3], "900 K": [0.0028, 0.028, 0.28, 2.7]}, "second": {"300 K": [0.0044, 0.044, 0.44, 4.0], "600 K": [0.0029, 0.029, 0.29, 2.8], "900 K": [0.0022, 0.022, 0.22, 2.1]}, "third": {"300 K": [0.0024, 0.024, 0.24, 2.3], "600 K": [0.0017, 0.017, 0.17, 1.6], "900 K": [0.0013, 0.013, 0.13, 1.3]}}, "fermi_level_above_the_conduction_band_bottom_eV": {"300 K": [-0.17, -0.11, -0.05, 0.01], "600 K": [-0.41, -0.29, -0.17, -0.05], "900 K": [-0.66, -0.48, -0.3, -0.12]}, "conductivity_mass_in_electron_masses": {"300 K": [6.7, 6.7, 6.8, 7.4], "600 K": [10, 10, 10, 11], "900 K": [13, 13, 13, 14]}, "seebeck_mass_in_electron_masses": {"300 K": [9.0, 9.0, 9.0, 9.0], "600 K": [7.6, 7.6, 7.6, 7.4], "900 K": [6.6, 6.6, 6.6, 6.5]}, "highest_power_factor_over_relaxation_time_1e10_W_per_m_K2_s": {"300 K": 14, "600 K": 16, "900 K": 17}, "doping_at_that_power_factor_per_cm3": {"300 K": 1e+21, "600 K": 1e+21, "900 K": 1e+21}, "seebeck_coefficient_at_that_power_factor_microvolt_per_K": {"300 K": -192, "600 K": -252, "900 K": -285}, "gap_of_these_bands_eV": 3.64}, "ground_state": {"method": "r²SCAN", "program": "dft", "energy_above_hull_meV_per_atom": 16, "magnetic_order": "none"}, "notes_on_the_results": {"notes": ["The electrons are so heavy that they may hop rather than move in bands, which the calculation assumes.", "The bands have a gap of 3.64 eV, against a gap of 3.64 eV without spin–orbit coupling.", "Within 0.3 eV of their bottom, the conduction bands have minima at a point near k = (0.15, 0.32, −0.43) (2 valleys), at the zone-boundary point k = (0.5, −0.5, 0) (one valley, 0.11 eV higher) and at a point near k = (0.17, −0.06, 0.06) (2 valleys, 0.25 eV higher). Here k is in the reciprocal axes of the conventional cell. Valleys with a barrier of under 15 meV between them count as one.", "The highest power factor is sought among the dopings of 10¹⁷ to 10²¹ per cm³ that give the coefficient the carriers' own sign, and leave the Fermi level within 0.5 eV of the gap. At 300, 600 and 900 K it is still rising at one of those limits."], "on_the_method": {"known_error": "In our only tests with gaps over 1 eV in r²SCAN, on three oxides and TiCoSb, whose gaps reach 2.2 eV, it fell short of all 14 measured coefficients, typically by a third."}}, "run_times": {"this_property": ["r²SCAN+SOC single point with band energies, 3 runs (12 atoms, 80 k-points): from 17 s (bands at 151 k-points) to 31 s (bands at 162 k-points) on 16 vCPUs (AMD EPYC), summing to 67 s.", "BoltzTraP2, band interpolation and Boltzmann transport (12 atoms, 13 bands, 424 irreducible k-points): 8 s on 4 vCPUs (AMD EPYC).", "BoltzTraP2, band interpolation and search for valleys (12 atoms, 13 bands, 424 irreducible k-points): 3 s on 4 vCPUs (AMD EPYC).", "Together these used 19 vCPU-minutes."]}}